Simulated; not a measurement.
{"formula": "Ba3ZnSb2O9", "space_group": "P6_3/mmc", "property": "the electronic and static permittivities, Born charges and optical vibrations at Γ", "method": {"name": "the dielectric response, starting from the crystal as relaxed in PBE0", "program": "our DFT code", "run_in": "PBE0", "by_quantity": ["birefringence: PBE0, of the electrons alone, at long wavelengths; in size", "refractive index: PBE0, of the electrons alone, at long wavelengths"], "in_general": "Perturbation theory gives the electronic permittivity and, except in most magnets, the Born charges. Where it can't take the ground state's functional, another stands in. Harmonic vibrations give the ions' part. Against measurements, r²SCAN's electronic permittivity was typically 5% off (HSE06's 2%), at worst 31% high or 66% low, and the top frequency 3%. Across 120 crystals, r²SCAN's static permittivity was typically 4% off below 20, and 21% above. Our DFT code gives the electrons' response and force constants. A repeat uses VASP. Our own scripts take slopes where runs give only forces or Berry phases, impose symmetry and sum rules, find the modes, and apply Gonze and Lee's formulas.", "caveats": ["Our DFT code calculated the response to a field and the vibrations at Γ by perturbation theory in PBE0, for the relaxed crystal. The force constants come from a coarser k-mesh than usual, and are corrected by the change that r²SCAN shows between the two. The field's k-mesh was a little too coarse. So the response is corrected by two thirds of the change that r²SCAN shows from that mesh to a converged one, since HSE06's electronic permittivity changed by about that share in our tests.", "Those differ slightly, which adds to the error of any difference between the runs, and can by itself fail a check."]}, "caution": "Some of these results are doubtful; see the notes after them.", "structure": {"cell": {"a": 5.861, "c": 14.493}, "sites": [["Ba", "2b", 0, 0, 0.25], ["Ba", "4f", "1/3", "2/3", 0.0873], ["Zn", "2a", 0, 0, 0], ["Sb", "4f", "1/3", "2/3", 0.6521], ["O", "6h", 0.5194, 0.0388, 0.25], ["O", "12k", 0.1701, 0.3402, 0.5846]], "relaxed_in": "PBE0", "starting_structure": "a measured one from the Crystallography Open Database"}, "values": {"electronic_permittivity": 3.73, "static_permittivity": 22.2, "refractive_index": 1.932, "birefringence": 0.031, "lowest_optical_vibration_at_Γ_in_cm⁻¹": 16, "highest_vibration_at_Γ_without_the_longitudinal_shift_in_cm⁻¹": 777, "highest_vibration_at_Γ_with_the_longitudinal_shift_in_cm⁻¹": 777}, "notes_on_the_results": {"notes": ["Our DFT code calculated the response to a field and the vibrations at Γ by perturbation theory in PBE0, for the relaxed crystal. The force constants come from a coarser k-mesh than usual, and are corrected by the change that r²SCAN shows between the two. The field's k-mesh was a little too coarse. So the response is corrected by two thirds of the change that r²SCAN shows from that mesh to a converged one, since HSE06's electronic permittivity changed by about that share in our tests. Uncorrected, its mean is 3.71.", "Electronic permittivity ε∞, with the ions held: 3.69 in the plane of a and b and 3.81 along c, with a mean of 3.73. Well below the gap and above the vibrations, the mean gives a refractive index of 1.932, and the birefringence is 0.031, with the higher index for a field along c.", "Born charges in e, as means over directions: Ba1 +2.72, Ba2 +2.80, Zn +2.84, Sb +4.21 (principal values +3.88, +3.88 and +4.85), O1 −2.12 (principal values −2.52, −2.08 and −1.76), O2 −2.20 (principal values −2.87, −1.87 and −1.86).", "Static permittivity, with the ions free and the cell held: 20.5 in the plane of a and b and 25.7 along c, with a mean of 22.2. Of the 18.5 that the ions add to the mean, 4.90 comes from the vibration at 113 cm⁻¹ (kinetic energy 56% Ba, 19% O and 17% Sb), 4.26 from that at 89 cm⁻¹ (53% Ba, 22% Sb and 20% O) and 2.35 from that at 98 cm⁻¹ (89% Ba). The lowest vibration that adds 0.1 or more is at 84 cm⁻¹ (89% Ba), and adds 0.45. The polar vibrations' mean frequency, weighted by what each adds and taken over inverse squares, is 116 cm⁻¹.", "Optical vibrations at Γ, without the longitudinal shift, run from 16 to 777 cm⁻¹, and number 87. The lowest one's kinetic energy is 66% O, 22% Sb and 12% Ba, and the highest one's 94% O. With the field that a long polar wave brings, the polar vibrations reach 748 cm⁻¹ at most, so the highest frequency is still the 777 of one that isn't polar.", "The lowest frequency is too near zero to tell whether the crystal would distort, since for such a vibration a real one under 20 cm⁻¹ can't be told from an imaginary one."], "on_the_method": {"caveats": ["The lowest frequency is too near zero to tell whether the crystal would distort, since for such a vibration a real one under 20 cm⁻¹ can't be told from an imaginary one."]}}, "run_times": {"this_calculation": ["Our DFT code, PBE0 DFPT Γ-point phonons with their ground state (30 atoms, 18 k-points): 35 min on 32 vCPUs (Intel Xeon).", "Our DFT code, r²SCAN DFPT Γ-point phonons with their ground state, 2 runs (30 atoms): 47 s (18 k-points) and 83 s (32 k-points) on 16 vCPUs (AMD EPYC).", "Our DFT code, PBE0 single point (30 atoms, 9 k-points): 33 s on 16 vCPUs (Intel Xeon).", "Our DFT code, PBE0 DFPT permittivity and Born charges with their ground state (30 atoms, 9 k-points): 7.7 min on 16 vCPUs (Intel Xeon).", "Our DFT code, r²SCAN DFPT permittivity and Born charges with their ground state (30 atoms, 9 k-points): 39 s on 16 vCPUs (AMD EPYC).", "Our DFT code, r²SCAN DFPT permittivity and Born charges with their ground state (30 atoms, 32 k-points, 32-point k-mesh for the density and further k-points of its own for the field's response): 24 s on 16 vCPUs (AMD EPYC).", "Together these used 22 vCPU-hours."]}}